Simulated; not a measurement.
{"formula": "IrAu3Zn6", "space_group": "P2_1/m", "property": "orbital make-up of the electronic states", "method": {"name": "r²SCAN, with Löwdin's projections of the states", "program": "our DFT code", "known_error": "In our tests on 61 crystals, our DFT code and VASP agreed within 0.05 eV on a centre and 1 point on a share nine times in ten, but another choice of orbitals often changes a share by 10 to 60% of itself, and typically moves a centre by 0.1 eV, or by 0.3 for an early metal's d and 0.7 for a metal's p."}, "notes": ["Our DFT code projects the states on free atoms' orbitals, made orthogonal by Löwdin's method, and our own script averages over energy, so counts and shares are approximate.", "A shell's centre is the mean energy of the middle 80% of its filled states, over all its element's atoms, and its marks are the means around their 10% and 90% points. Its count includes its share of the bonds, so a formally empty shell has one too.", "In our tests against measurement (in arXiv:1505.05245 and arXiv:2007.11150), r²SCAN put the d states of Zn and Cd 1.6 to 3.2 eV too high.", "Energies are from the Fermi level, and states are counted down to −12 eV, or −17 for Zn 3d. A shell may have gaps between its marks, so its centre is a mean and needn't be a level. Weight in a distant band can pull a mark far out, and the centre too.", "Densities of states are of both spins, and are converged to about 5%, except beside narrow peaks and in dips. Those at the Fermi level are averaged over about 0.1 eV, so beside a steep edge they take in its tail.", "These states are calculated without spin–orbit coupling, which would split Au 5d and Ir 5d."], "caution": "Some of these results are doubtful; see the notes after them.", "structure": {"cell": {"a": 8.129, "b": 4.103, "c": 9.086, "beta": 97.51}, "sites": [["Ir", "2e", 0.0469, 0.25, 0.3804], ["Au", "2e", 0.2473, 0.25, 0.0136], ["Au", "2e", 0.4648, 0.25, 0.6025], ["Au", "2e", 0.6551, 0.25, 0.2085], ["Zn", "2e", 0.1467, 0.25, 0.6737], ["Zn", "2e", 0.3406, 0.25, 0.3063], ["Zn", "2e", 0.5462, 0.25, 0.9032], ["Zn", "2e", 0.7744, 0.25, 0.5055], ["Zn", "2e", 0.8694, 0.25, 0.7924], ["Zn", "2e", 0.9449, 0.25, 0.0979]], "relaxed_in": "r²SCAN", "starting_structure": "a calculated one from the Alexandria database"}, "values": {"filled_shells": {"Ir 5d": {"electrons_per_atom": 8.6, "centre_eV": -2.61, "lower_mark_eV": -5.6, "upper_mark_eV": -1.1}, "Au 5d": {"electrons_per_atom": 9.8, "centre_eV": -5.19, "lower_mark_eV": -7.3, "upper_mark_eV": -3.7}, "Zn 3d": {"electrons_per_atom": 10.0, "centre_eV": -7.77, "lower_mark_eV": -8.3, "upper_mark_eV": -6.9}}, "states_at_the_fermi_level_per_eV_per_atom": 0.25, "mean_states_per_eV_per_atom_in_ranges_from_the_fermi_level": {"−1.5 to 0 eV": 0.34, "−0.3 to 0 eV": 0.25, "0 to 0.3 eV": 0.24, "0 to 1.5 eV": 0.25}, "shares_at_the_fermi_level_percent": {"Ir 5d": 17, "Au 5d": 7, "Zn 3d": 2, "the rest": 75}, "states_at_the_fermi_level_per_eV_per_atom_of_its_element": {"Ir 5d": 0.42, "Au 5d": 0.056, "Zn 3d": 0.007}}, "ground_state": {"method": "r²SCAN", "program": "our DFT code", "energy_above_hull_meV_per_atom": 47, "magnetic_order": "none"}, "notes_on_the_results": {"notes": ["Within 1.5 eV of the Fermi level the density of states, per eV and atom and averaged over about 0.1 eV, is highest (0.52) at −1.45 eV. Within 1.5 eV of the Fermi level it is lowest (0.22) at +1.05 eV.", "The rest of the states lies in shells that aren't named, such as most elements' outer s, or in no orbital, as between the atoms. At the Fermi level it is so large that the named shells are a poor description. Most metals' empty p shells aren't projected on, so their neighbours' counts and shares take in part of that weight."]}, "run_times": {"this_property": ["Our DFT code, r²SCAN single point with density of states (20 atoms, 180 k-points, 1,024-point k-mesh for the density of states): 2.5 min on 16 vCPUs (Intel Xeon)."]}}